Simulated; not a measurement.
{"formula": "NaSrPuCl6", "space_group": "P-31c", "property": "magnetic ordering temperature, exchange couplings and magnons", "method": {"name": "r²SCAN+U (U = 1 eV on Pu) fit to collinear orders' energies, with a classical Monte Carlo", "program": "The DFT code and UppASD 6.0.2", "known_error": "Our tests had too few crystals with such spins to give its error."}, "notes": ["These values belong to the calculated collinear order, which may well not be the real one, and another order would have others.", "The couplings are from the energies of collinear orders, with the relaxed crystal held. 9 runs were made, in cells of up to 36 atoms. The k-meshes have 8 to 32 points. The order's distortion, which is averaged out of the structure, is left out of these runs too. It lowers the calculated order, so the model can understate that order's stability and its ordering temperature.", "The remaining notes are on the crystal's structure and ground state.", "With spin–orbit coupling a gap in r²SCAN+U is usually too narrow, so it needn't be nearer the real one than the gap without.", "r²SCAN+U can choose the wrong magnetic order, or give one to a crystal that really has none."], "caution": "Some of these results are doubtful; see the notes after them.", "values": {"curie_temperature_K": null}, "structure": {"cell": {"a": 7.041, "c": 12.569}, "sites": [["Na", "2c", "1/3", "2/3", 0.25], ["Sr", "2b", 0, 0, 0], ["Pu", "2d", "2/3", "1/3", 0.25], ["Cl", "12i", 0.0056, 0.3469, 0.6294]], "relaxed_in": "r²SCAN+U (U = 1 eV on Pu)", "starting_structure": "a calculated one from the Alexandria database"}, "ground_state": {"method": "r²SCAN+U", "program": "dft", "energy_above_hull_meV_per_atom": 31, "magnetic_order": "ferromagnetic", "kind_of_order_is_decided_in_this_method": false}, "notes_on_the_results": {"notes": ["The fit is too poor for any of the figures below to be given as a value. Such a misfit comes from couplings of more than two spins, from orbitals that are filled differently in different orders, or from longer couplings than could be fitted.", "They are fitted to E = −Σ J e·e over pairs of unit vectors, so a positive J favours parallel spins. There are 2 couplings, out to 7.5 Å, which take in those of longer bonds. Of the couplings, 1 is too small to tell from none, and taken as none. The fit misses the energies by 0.00 meV per spin, where those energies span 0.02 meV per spin. The spins are Pu 5.0 μB, by the orders' net moments. Spin–orbit coupling is left out, and the functional describes the f moments of Pu badly, so what follows may be far from the truth.", "No coupling reaches 0.01 meV, so its spins are as good as free, and there are no values.", "The remaining notes are on the crystal's structure and ground state.", "The ground state's moments on plutonium are the spins alone, without the orbital moments that spin–orbit coupling brings. The real moments on plutonium, and their order, may be quite different, or they may vanish.", "The magnetic order is undecided, since the lowest states are too close to rank with confidence. The spins lie 7.0 Å or more apart and hardly couple, so they would be paramagnetic at all but the lowest temperatures.", "An order of the f orbitals strains the crystal by up to 0.5%, which is averaged out in the structure that is given."]}, "run_times": {"this_property": ["r²SCAN+U single point, 2 runs (18 atoms, 32 k-points, spin-polarised): 4.1 to 5.5 min each on 4 vCPUs (Intel Xeon).", "r²SCAN+U single point, 7 runs (36 atoms, spin-polarised): from 28 s (8 k-points) to 2.2 min (16 k-points) on 16 vCPUs, summing to 7.8 min.", "Together these used 2.7 vCPU-hours."]}}